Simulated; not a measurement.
{"formula": "Hf2Pd9Al", "space_group": "P4/mmm", "property": "relaxed structure and formation energy", "method": {"name": "r²SCAN", "program": "dft", "known_error": "On alloys and other crystals with few anions or none in our tests, it missed measured formation enthalpies by 0.05 eV per atom and volumes by 1.5% on average. Its competing phases and elements may have used any of our builds. Put on one zero, their energies agreed within 0.13 meV per atom in nine of ten, but about one magnetic run in fifty ended in another state."}, "notes": ["A learned potential took the relaxation's first steps, and DFT finished it. No distortion of lower symmetry was looked for, except any that an order of spins or orbitals brings, so the crystal may be unstable against one.", "The values with spin–orbit coupling rest on a further run, with no atom moved. All the others leave it out.", "The hull is built from a list of measured and predicted phases of these elements, in the same method. Most of those were relaxed by a learned potential and then loosely by DFT, which in a few left the potential's cell as it was.", "In our tests the cohesive energies of 22 transition metals missed by 0.4 eV per atom on average, and a compound carries its elements' errors in proportion.", "The states at the Fermi level are averaged over about 0.1 eV.", "A label such as Pd1 counts that element's sites, in the structure's order.", "The formation energy is relative to hcp Hf, fcc Pd (ferromagnetic in r²SCAN, unlike the real metal; the moments lower that metal by about 10 meV per Pd atom) and fcc Al.", "Our list of phases has no other structure of this formula, so none was compared."], "values": {"formation_energy_eV_per_atom": -0.813, "energy_above_hull_meV_per_atom": 1, "cohesive_energy_eV_per_atom": 5.25, "band_gap_eV": 0.0, "states_at_fermi_level_per_eV_per_atom": 0.22, "unenhanced_sommerfeld_coefficient_mJ_per_K2_per_mol_of_atoms": 0.52, "density_g_per_cm3": 12.08, "volume_Å3_per_atom": 15.37, "magnetic_order": "none", "formation_energy_with_spin_orbit_eV_per_atom": -0.811, "band_gap_with_spin_orbit_eV": 0.0, "states_at_fermi_level_with_spin_orbit_per_eV_per_atom": 0.22, "dimensions_of_bonding": 3, "is_polar": false, "nearest_neighbours_Å": {"Pd–Al": 2.75, "Pd–Pd": 2.75, "Hf–Pd": 2.77}, "neighbours": {"Hf": "12 Pd (4 at 2.77, 4 at 2.80 and 4 at 2.84 Å) [cuboctahedron]", "Pd1": "8 Pd at 2.75 Å and 4 Al at 2.80 Å [cuboctahedron]", "Pd2": "8 Pd (4 at 2.80 and 4 at 2.81 Å) and 4 Hf at 2.84 Å [cuboctahedron]", "Pd3": "4 Hf at 2.80 Å and 8 Pd at 2.81 Å [cuboctahedron]", "Pd4": "8 Pd (2 at 2.75, 4 at 2.80 and 2 at 2.81 Å), 2 Al at 2.75 Å and 2 Hf at 2.77 Å [cuboctahedron]", "Al": "12 Pd (8 at 2.75 and 4 at 2.80 Å) [cuboctahedron]"}, "shortest_distances_of_other_pairs_Å": {"Hf–Al": 3.85, "Hf–Hf": 3.96, "Al–Al": 3.96}, "lowest_mixture_of_other_formulas": [{"formula": "Hf3Pd12Al", "space_group": "P4/mmm", "share_of_atoms": 0.857, "formation_energy_eV_per_atom": -0.834, "structure_is_from": "Alexandria"}, {"formula": "Pd13Al5", "space_group": "C2/m", "share_of_atoms": 0.107, "formation_energy_eV_per_atom": -0.714, "structure_is_by_analogy": true}, {"formula": "HfPd5", "space_group": "Cmmm", "share_of_atoms": 0.036, "formation_energy_eV_per_atom": -0.64, "structure_is_from": "the Materials Project"}], "energy_above_that_mixture_meV_per_atom": 1}, "structure": {"cell": {"a": 3.956, "c": 11.782}, "sites": [["Hf", "2g", 0, 0, 0.3269], ["Pd", "1c", 0.5, 0.5, 0], ["Pd", "2e", 0, 0.5, 0.5], ["Pd", "2h", 0.5, 0.5, 0.3309], ["Pd", "4i", 0, 0.5, 0.1618], ["Al", "1a", 0, 0, 0]], "relaxed_in": "r²SCAN", "before_relaxation": {"source": "a guess, made by putting other elements into another crystal's structure, and relaxing or resizing it with learned potentials", "space_group": "P4/mmm", "cell": {"a": 3.954, "c": 11.804}, "sites": [["Hf", "2g", 0, 0, 0.3287], ["Pd", "1c", 0.5, 0.5, 0], ["Pd", "2e", 0, 0.5, 0.5], ["Pd", "2h", 0.5, 0.5, 0.3312], ["Pd", "4i", 0, 0.5, 0.1626], ["Al", "1a", 0, 0, 0]]}}, "notes_on_the_results": {"notes": ["The relaxed crystal is itself among the listed phases, one built by analogy with a form of Hf₂Pd₉Ga.", "No lower state came from starting with parallel spins."]}, "run_times": {"relaxation_and_ground_state": ["The learned potential PET-MAD, first guess at the structure, which DFT may not use (12 atoms): 9 s on 4 vCPUs (AMD EPYC).", "r²SCAN single point, 5 runs (12 atoms): from 14 s (50 k-points, spin-polarised) to 23 s (486 k-points) on 4 vCPUs (AMD EPYC), summing to 90 s.", "r²SCAN relaxation, 2 runs (12 atoms, 4 steps): 8 s (196 k-points) and 12 s (486 k-points) on 16 vCPUs (AMD EPYC).", "r²SCAN single point with band energies (12 atoms, 256 k-points, bands at 126 k-points): 13 s on 16 vCPUs (AMD EPYC).", "r²SCAN single point with density of states (12 atoms, 128 k-points, 1,024-point k-mesh for the density of states): 13 s on 16 vCPUs (AMD EPYC).", "r²SCAN+SOC single point with density of states (12 atoms, 128 k-points, 1,024-point k-mesh for the density of states): 31 s on 16 vCPUs (AMD EPYC).", "Together these used 27 vCPU-minutes."]}}